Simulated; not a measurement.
{"formula": "HfTi3N2", "space_group": "P-3m1", "property": "plasma frequency and Fermi velocity", "method": {"name": "r²SCAN", "program": "The DFT code and BoltzTraP2 26.3.1", "known_error": "In our tests on 28 metals, its plasma frequencies missed the measured ones by 13% in the median and were mostly too high, most of all in the magnets Fe and FeSn, at 1.7 and 2.6 times the measured."}, "notes": ["BoltzTraP2 interpolated the bands from 162 irreducible k-points. The sums over the Fermi surface are at 300 K, without spin–orbit coupling. The plasma frequency is Drude's, unscreened. All electrons are taken to have one mean free path λ, which isn't calculated. Correlations that make electrons heavier are left out."], "caution": "The crystal's structure or ground state is in some doubt; see the notes after the results.", "values": {"plasma_frequency_eV": 2.69, "rms_fermi_velocity_1e5_m_per_s": 1.99, "resistivity_times_mean_free_path_1e-16_ohm_m2": 14.9, "lowest_plasma_frequency_eV": 2.46, "highest_plasma_frequency_eV": 2.8, "resistivity_times_mean_free_path_along_best_axis_1e-16_ohm_m2": 14.1, "resistivity_times_mean_free_path_along_worst_axis_1e-16_ohm_m2": 16.7}, "structure": {"cell": {"a": 6.104, "c": 4.901}, "sites": [["Hf", "2d", "1/3", "2/3", 0.2736], ["Ti", "6i", 0.1659, 0.8341, 0.7667], ["N", "1a", 0, 0, 0], ["N", "3e", 0.5, 0, 0]], "relaxed_in": "r²SCAN", "starting_structure": "a calculated one from the Alexandria database"}, "ground_state": {"method": "r²SCAN", "program": "dft", "energy_above_hull_meV_per_atom": 40, "magnetic_order": "none"}, "notes_on_the_results": {"notes": ["The plasma frequency is 2.80 eV in the ab plane and 2.46 along c, with a root mean square of 2.69. On their own k-mesh, these sums have 0.92 states per eV and atom at the Fermi level.", "The resistivity times λ is 14.1 × 10⁻¹⁶ Ω m² in the ab plane and 16.7 along c, with a harmonic mean of 14.9.", "The remaining notes are on the crystal's structure and ground state.", "Another structure of this formula, one from OQMD in space group Amm2, lies 11 meV per atom below the crystal."]}, "run_times": {"this_property": ["r²SCAN single point with band energies, 3 runs (12 atoms, 384 k-points): from 8 s (bands at 69 k-points) to 21 s (bands at 320 k-points) on 16 vCPUs (AMD EPYC), summing to 44 s.", "BoltzTraP2, band interpolation and Boltzmann transport, 2 runs (12 atoms, 7 bands): 4 s (69 irreducible k-points) and 5 s (162 irreducible k-points) on 4 vCPUs (AMD EPYC).", "Together these used 12 vCPU-minutes."]}}